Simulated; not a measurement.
{"formula": "V5Cr4Au", "space_group": "P4/mmm", "property": "magnetic moments under pressure", "method": {"name": "r²SCAN, from cells of slightly less and more volume with the shape and atoms relaxed, at 0 K", "program": "dft", "known_error": "In our tests of r²SCAN on three strongly magnetic metals, the net moment's fall with pressure was within 12% of the measured one in two of them, but three times too small in YFe₂, and in 29 crystals whose d ln m/d ln V was 1 or more, another meta-GGA found no magnetic order in half, and typically differed by a factor of two in the rest."}, "notes": ["r²SCAN can give V, Cr or Mn moments that are too large, or that the real metal lacks, and may then make it far too soft. In one test, on ten metals in which a third or more of the atoms were of those elements and had at least 1 μB, three bulk moduli were 24 to 43% below the measured ones, and the rest within 18%.", "The values leave out spin–orbit coupling.", "The remaining notes are on the crystal's structure and ground state.", "r²SCAN puts the magnetic metals Cr, Fe and Co too low in energy beside many of their compounds, so one that has been made can seem unstable, most of all where that element is among its competing phases.", "r²SCAN can give a metal moments that are too large, or that the real one lacks, and can choose the wrong order."], "values": {"log_moment_slope_with_log_volume": 3.6, "hydrostatic_bulk_modulus_GPa": 135}, "structure": {"cell": {"a": 2.995, "c": 14.965}, "sites": [["V", "1a", 0, 0, 0], ["V", "2g", 0, 0, 0.1941], ["V", "2g", 0, 0, 0.3821], ["Cr", "2h", 0.5, 0.5, 0.0974], ["Cr", "2h", 0.5, 0.5, 0.2928], ["Au", "1d", 0.5, 0.5, 0.5]], "relaxed_in": "r²SCAN", "starting_structure": "a calculated one from the Alexandria database"}, "ground_state": {"method": "r²SCAN", "program": "dft", "energy_above_hull_meV_per_atom": 67, "magnetic_order": "ferrimagnetic"}, "notes_on_the_results": {"notes": ["With 2% less and more volume (steps of 0.02 in ln V), and the shape and atoms relaxed, in the same magnetic order, the pressure changes by +2.83 and −2.55 GPa, which is a bulk modulus of 135 GPa. Each 1% of volume changes a by 0.36% and c by 0.27%.", "The integral of the spin density's size, which is 1.47 μB per atom, changes by −7.40% when squeezed and by +7.01% when stretched, so d ln m/d ln V is 3.60. The net moment changes by −0.014 and +0.015 μB per formula unit."]}, "run_times": {"this_property": ["r²SCAN relaxation in a fixed cell, 5 runs (10 atoms, 676 k-points, spin-polarised): from 15 s (3 steps) to 45 s (1 step) on 16 vCPUs, summing to 2.2 min."]}}